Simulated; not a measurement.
{"formula": "Zr4ZnGaN2", "space_group": "P-6m2", "property": "electric field gradients and quadrupole couplings", "method": {"name": "r²SCAN", "program": "dft", "known_error": "In our tests on 74 crystals, 83 quadrupole couplings of various elements lay typically 10% from the measured ones, and within 25% four times in five, though small ones can be far off."}, "notes": ["The gradients are for atoms at rest. Vzz is the tensor's principal value of largest size. A coupling is the size of eQVzz/h, for the isotope's tabulated quadrupole moment Q (Stone, IAEA, INDC(NDS)-0833, 2021). A site's number counts its element's sites in the structure's order.", "At Zr1, Zr2, Zn and N, a coarser mesh of k-points may change the gradient by up to a quarter, or by 0.04 × 10²¹ V/m² where it is small."], "values": {"sites": {"Zr1": {"Vzz_1e21_V_per_m2": 2.2, "asymmetry": 0.0, "isotope": "91Zr", "quadrupole_coupling_size_MHz": 9.38, "highest_NQR_line_MHz": 2.81}, "Zr2": {"Vzz_1e21_V_per_m2": 3.84, "asymmetry": 0.0, "isotope": "91Zr", "quadrupole_coupling_size_MHz": 16.4, "highest_NQR_line_MHz": 4.91}, "Zn": {"Vzz_1e21_V_per_m2": -11.0, "asymmetry": 0.0, "isotope": "67Zn", "quadrupole_coupling_size_MHz": 32.3, "highest_NQR_line_MHz": 9.69}, "Ga": {"Vzz_1e21_V_per_m2": -16.4, "asymmetry": 0.0, "Vzz_axis": "along c", "isotope": "69Ga", "quadrupole_coupling_size_MHz": 67.8, "highest_NQR_line_MHz": 33.9}, "N": {"Vzz_1e21_V_per_m2": -0.28, "asymmetry": 0.0, "isotope": "14N", "quadrupole_coupling_size_MHz": 0.137, "highest_NQR_line_MHz": 0.103}}}, "structure": {"cell": {"a": 3.276, "c": 13.931}, "sites": [["Zr", "2g", 0, 0, 0.3399], ["Zr", "2h", "1/3", "2/3", 0.1605], ["Zn", "1a", 0, 0, 0], ["Ga", "1d", "1/3", "2/3", 0.5], ["N", "2i", "2/3", "1/3", 0.249]], "relaxed_in": "r²SCAN", "starting_structure": "a calculated one from the Open Quantum Materials Database"}, "ground_state": {"method": "r²SCAN", "program": "dft", "energy_above_hull_meV_per_atom": 96, "magnetic_order": "none"}, "notes_on_the_results": {"notes": ["By Löwdin's projections, Ga's p orbital along the axis of Vzz holds 1.06 electrons, and the two across it 0.63 each on average. These counts move charge from anions to cations, so they compare only between sites with like neighbours, and to about 0.03 electron. In our tests such counts followed large changes of a gradient, but not always those of about 10%."]}, "run_times": {"this_property": ["r²SCAN single point with electric field gradients (8 atoms, 3,750 k-points): 26 s on 16 vCPUs (Intel Xeon).", "r²SCAN single point with electric field gradients (8 atoms, 1,805 k-points): 22 s on 4 vCPUs (AMD EPYC).", "r²SCAN single point (8 atoms, 900 k-points): 30 s on 4 vCPUs (AMD EPYC).", "Together these used 10 vCPU-minutes."]}}